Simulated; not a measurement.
{"formula": "Re", "space_group": "P6_3/mmc", "property": "sound speeds, the Debye temperature, and rough estimates of the thermal conductivity", "method": {"name": "Christoffel's equation for sound, starting from the crystal as relaxed in MS2", "program": "VASP 6.6.1", "in_general": "The elastic constants, from strained cells in the ground state's own method, give the speeds and the Debye temperature. Cahill's model gives the conductivity of a glass, and Slack's formula a rough one for the crystal, with no scattering calculated and the anharmonicity guessed from Poisson's ratio. In our test on 51 measured crystals, with r²SCAN's elastic constants, Slack's was typically off by a factor of 2.6, either way. The ground state's own program gives the stresses. Our own scripts fit the elastic constants to them, and apply the published formulas."}, "values": {"longitudinal_sound_speed_of_a_polycrystal_in_km/s": null, "shear_sound_speed_of_a_polycrystal_in_km/s": null, "Debye_mean_of_the_sound_speeds_in_km/s": null, "highest_sound_speed_in_any_direction_in_km/s": null, "lowest_sound_speed_in_any_direction_in_km/s": null, "acoustic_impedance_of_a_polycrystal_in_MRayl": null, "Debye_temperature_from_the_elastic_constants_in_K": null, "least_lattice_thermal_conductivity_at_300_K_by_Cahill's_model_in_W/(m_K)": null, "lattice_thermal_conductivity_at_300_K_by_Slack's_formula_in_W/(m_K)": null}, "structure": {"cell": {"a": 2.745, "c": 4.432}, "sites": [["Re", "2c", "1/3", "2/3", 0.25]], "relaxed_in": "MS2", "starting_structure": "a measured one from the Crystallography Open Database"}, "notes_on_the_results": {"notes": ["Sound, from the elastic constants by VASP's MS2: not settled. The energy jumps in a strained cell, as it does where the electrons end in another state, so the stresses give no reliable elastic constants."]}, "run_times": {"this_calculation": ["The learned potential PET-OMat, finite-difference Hessian to precondition DFT's relaxation, 4 runs (2 atoms): 1 to 8 s each on 4 vCPUs (AMD EPYC), summing to 18 s.", "VASP, MS2 relaxation in a fixed cell for the elastic constants, 2 runs (2 atoms, 17,100 k-points, 1 step): 79 s to 3.4 min each on 16 vCPUs (AMD EPYC).", "VASP, MS2 relaxation in a fixed cell for the elastic constants, 2 runs (2 atoms, 17,100 k-points): 25 min (6 steps) and 2.3 h (2 steps) on 32 vCPUs (AMD EPYC).", "Together these used 90 vCPU-hours."]}}